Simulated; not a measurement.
{"formula": "CaCuF6", "space_group": "C2/m", "property": "effective masses", "method": {"name": "r²SCAN without spin–orbit coupling or phonons, as the bare bands' conductivity masses, averaged over each edge's carriers at 300 K", "program": "The DFT code and BoltzTraP2 26.3.1"}, "notes": ["A carrier's mass is the harmonic mean over directions.", "The distance to the next band is the least at one k-point, among the states within 0.1 eV of the edge.", "The moments are held in their order, which a real crystal may have lost at 300 K. Another order, even of nearly the same energy, can halve or double a heavy mass.", "The remaining notes are on the crystal's structure and ground state.", "r²SCAN can choose the wrong magnetic order, or give one to a crystal that really has none."], "caution": "Some of these results are doubtful; see the notes after them.", "values": {"electron_mass_mₑ": 4.4, "electron_masses_by_direction_mₑ": {"at 5° from a": 1.8, "at 5° from the normal to the ab plane": 12, "along b": 41}, "electron_density_of_states_mass_mₑ": 6.5, "effective_density_of_conduction_states_at_300_K_per_cm3": 4.2e+20, "distance_to_the_next_conduction_band_of_its_spin_eV": 0.53, "hole_mass_mₑ": 4.3, "hole_masses_by_direction_mₑ": {"at 3° from the normal to the ab plane": 2.5, "along b": 3.8, "at 3° from a": 34}, "hole_density_of_states_mass_mₑ": 5.4, "effective_density_of_valence_states_at_300_K_per_cm3": 3.1e+20, "distance_to_the_next_valence_band_of_its_spin_eV": 0.41}, "structure": {"cell": {"a": 6.309, "b": 6.184, "c": 5.262, "beta": 111.89}, "sites": [["Ca", "2a", 0, 0, 0], ["Cu", "2d", 0, 0.5, 0.5], ["F", "4i", 0.2214, 0, 0.493], ["F", "8j", 0.1004, 0.3005, 0.7841]], "relaxed_in": "r²SCAN", "starting_structure": "a calculated one from the Alexandria database"}, "ground_state": {"method": "r²SCAN", "program": "dft", "energy_above_hull_meV_per_atom": 62, "magnetic_order": "antiferromagnetic"}, "notes_on_the_results": {"notes": ["The gap of these bands, 0.45 eV, is well under HSE06's, 1.87, but HSE06 can overstate the gaps of such compounds, so either may be the nearer.", "The real crystal may be a metal, without these band edges.", "The magnetic cell is twice as large as the crystal's primitive cell. That folds the bands, so the next band can be the same one, brought from another wavevector.", "The remaining notes are on the crystal's structure and ground state.", "Without a U, the gap in r²SCAN of a compound with moments on an open d shell can be several times too narrow."], "on_the_method": {"known_error": "We have no test on magnets or on bands as narrow as its electrons' and holes', whose masses depend strongly on the functional, and whose real carriers often hop as small polarons."}}, "run_times": {"this_property": ["r²SCAN single point with band energies, 5 runs (16 atoms, 210 k-points, spin-polarised): from 14 s (bands at 45 k-points) to 45 s (bands at 320 k-points) on 16 vCPUs (AMD EPYC), summing to 2.0 min.", "BoltzTraP2, band interpolation and Boltzmann transport (16 atoms, 6 bands, 390 irreducible k-points): 6 s on 4 vCPUs (AMD EPYC).", "Together these used 33 vCPU-minutes."]}}